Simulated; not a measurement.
{"molecule": "Co(O2CH)2", "what": "The cross section and rate for the ionisation of bis(formato)cobalt by electrons, with its polarisability, in the gas", "formula": "C2H2CoO4", "ligands": {"O2CH": "formato"}, "about": "Each species is calculated as one molecule in vacuum, in its lowest form found. Molecules are chosen to fill series, and some have never been made.", "series": ["The ions of M(O2CH)2, in the gas", "The ions of CoX2, in the gas"], "method": {"structure": "The lowest form found of the neutral, a quartet, from starts that the learned potential OrbMol-v2 proposed. It was relaxed in ωB97X-D3(BJ), in PySCF.", "cross_section": "The binary-encounter-Bethe (BEB) model of Kim and Rudd (Phys. Rev. A 50, 3954), a formula with no fitted constant, on the binding and kinetic energies of Hartree–Fock orbitals from PySCF 2.15.1. Those are in def2-TZVP. The level with the largest share (52%) of the orbital that ωB97X-D3(BJ)'s ion lacks is moved to ωB97M-V's vertical ionisation energy, as is any that lies above that, and the others keep Hartree–Fock's energies, which are often too deep. The rates depend strongly on those levels, so they're rougher than the peak. It's the total over all the ions that a collision gives, but leaves out excitation followed by autoionisation. Orbitals of like energies are listed together. Atoms beyond Ne have that basis uncontracted, and SBKJC core potentials, after Huo and Kim (Chem. Phys. Lett. 319, 576). Ionisation from those cores is left out.", "on_G₀W₀'s_levels": "The same sum, on ωB97X-D3(BJ)'s orbitals in that basis, with their binding energies from PySCF's G₀W₀ (density-fitted, by analytic continuation), and with no level moved. Each estimates a band of the photoelectron spectrum, without spin–orbit coupling, though beyond about 20 eV a real band often breaks up into satellites. Levels that DFT puts deeper than 40 eV only keep DFT's energies, and are marked so. A level's make-up is Löwdin's, in the free atoms' orbitals. Each spin has levels of its own, which only roughly stand for the ion's multiplets.", "dipole_and_polarisability": "ωB97M-V without its VV10 term, in PySCF, with all electrons in x2c-TZVPPall and diffuse functions. The polarisability is the electronic part alone, from the dipole in small static fields."}, "checks_against_measurements": ["On 1 measured peak cross section of a transition metal's compound, BEB on Hartree–Fock's levels is off by 0.30 Å² (2.0%), but that is too few to judge. BEB on G₀W₀'s levels is off by 9.7%.", "The rates, and the cross sections away from the peak, aren't checked.", "On 23 measured first photoelectron bands of transition metals' compounds (mostly closed shells), G₀W₀ is off by a mean of 0.25 eV (2.6%) and at most 0.7 eV, which passes the limit of 5% that was set beforehand. Their deeper levels aren't checked.", "On 16 measured polarisabilities (of hydrides, halides, three metallocenes and OsO4), ωB97M-V is off by a mean of 0.31 Å³ (3.6%), which passes the limit of 6% that was set beforehand, as do its trends. It had no case like this one, so this counts as unchecked."], "doubts": ["Some of these results are doubtful; see the notes after them."], "vertical_ionisation_energy_eV": {"ωB97M-V": 10.42, "PBE0-D3(BJ)": 10.06, "r²SCAN-D4": 9.56, "B2GP-PLYP-D3(BJ)": 10.57, "CCSD(T)": 10.41}, "Hartree–Fock_orbitals_[binding_eV,kinetic_eV,electrons]": [[12.7, 76.5, 1], [12.9, 63.2, 3], [13.1, 80.6, 2], [13.6, 58.7, 2], [13.6, 67.1, 2], [13.9, 93.3, 1], [14.4, 57.0, 1], [15.5, 156.2, 1, "moved to the ionisation energy"], [16.1, 197.5, 1], [16.9, 67.8, 2], [17.2, 46.4, 2], [17.7, 167.8, 1], [18.0, 74.5, 2], [18.4, 61.6, 2], [18.9, 218.4, 1], [19.5, 86.3, 1], [19.6, 56.1, 1], [20.0, 67.8, 1], [20.3, 187.6, 1], [20.5, 103.9, 1], [21.1, 184.5, 2], [23.1, 48.5, 3], [23.1, 54.6, 1], [36.5, 77.5, 4], [39.8, 67.7, 4], [77.7, 113.7, 3], [87.9, 116.3, 3], [121.7, 60.0, 1], [130.3, 60.8, 1], [310.1, 436.1, 4], [559.8, 794.4, 8]], "BEB_cross_section_Å²": {"12 eV": 0.0291, "15 eV": 0.499, "20 eV": 2.08, "30 eV": 5.42, "50 eV": 9.0, "70 eV": 10.4, "100 eV": 11.0, "200 eV": 9.96, "500 eV": 6.55, "1000 eV": 4.18}, "its_peak": {"eV": 106, "Å²": 11.0}, "BEB_rate_coefficient_for_Maxwellian_electrons_m³_per_s": {"kT = 2 eV": {"value": 7e-17, "with_the_methods'_highest_and_lowest_ionisation_energies": [6.9e-17, 8e-17]}, "kT = 3 eV": {"value": 8.4e-16, "with_the_methods'_highest_and_lowest_ionisation_energies": [8.4e-16, 9e-16]}, "kT = 5 eV": {"value": 7.6e-15, "with_the_methods'_highest_and_lowest_ionisation_energies": [7.6e-15, 7.9e-15]}, "kT = 10 eV": {"value": 5.2e-14, "with_the_methods'_highest_and_lowest_ionisation_energies": [5.2e-14, 5.3e-14]}}, "on_G₀W₀'s_levels": {"G₀W₀_levels_[binding_eV,kinetic_eV,electrons,make-up]": [[10.9, 182.0, 1, "78% Co 3d"], [11.1, 134.1, 1, "56% O 2p, 41% Co 3d"], [11.3, 103.0, 2, "83% O 2p"], [11.8, 83.8, 1, "91% O 2p"], [11.9, 64.8, 2, "99% O 2p"], [12.0, 72.7, 2, "92% O 2p"], [12.3, 64.2, 1, "81% O 2p"], [12.3, 74.1, 1, "71% O 2p"], [12.6, 139.9, 1, "57% Co 3d, 38% O 2p"], [12.7, 122.5, 1, "39% O 2p, 39% Co 3d"], [13.4, 71.4, 1, "52% O 2p"], [13.9, 136.2, 1, "50% Co 3d, 25% O 2p"], [14.0, 199.7, 1, "89% Co 3d"], [14.2, 153.8, 2, "50% Co 3d, 37% O 2p"], [14.8, 212.0, 1, "93% Co 3d"], [15.8, 46.5, 2, "61% O 2p, 36% C 2p"], [16.1, 55.0, 2, "62% O 2p, 29% C 2p"], [16.6, 64.0, 2, "74% O 2p"], [17.1, 97.3, 2, "54% O 2p, 30% Co 3d"], [17.5, 61.8, 3, "56% O 2p"], [17.7, 70.6, 1, "55% O 2p"], [20.9, 47.4, 4, "24% C 2p, 22% O 2p"], [30.9, 79.0, 4, "68% O 2s, 27% C 2p"], [34.1, 68.2, 4, "55% O 2s, 24% C 2s"], [68.7, 113.6, 3, "100% Co 3p", "DFT's"], [73.1, 115.4, 3, "100% Co 3p", "DFT's"], [107.0, 59.8, 1, "99% Co 3s", "DFT's"], [111.1, 60.5, 1, "99% Co 3s", "DFT's"], [283.6, 435.5, 4, "99% C 1s", "DFT's"], [523.5, 793.8, 8, "100% O 1s", "DFT's"]], "BEB_cross_section_Å²": {"12 eV": 0.0728, "15 eV": 0.978, "20 eV": 3.14, "30 eV": 7.0, "50 eV": 11.0, "70 eV": 12.5, "100 eV": 13.1, "200 eV": 11.7, "500 eV": 7.65, "1000 eV": 4.87}, "its_peak": {"eV": 102, "Å²": 13.1}, "BEB_rate_coefficient_for_Maxwellian_electrons_m³_per_s": {"kT = 2 eV": 1.3e-16, "kT = 3 eV": 1.4e-15, "kT = 5 eV": 1.1e-14, "kT = 10 eV": 6.9e-14}, "agreement": "Its first level, at 10.89 eV, is 4% above ωB97M-V's vertical ionisation energy without its spin–orbit shift. Its peak is 18% above that on Hartree–Fock's levels, and its rate at kT = 3 eV is 66% above theirs."}, "in_ωB97M-V": {"dipole_moment_D": 0.01, "mean_polarisability_Å³": 8.42}, "atoms_in_ωB97X-D3(BJ)_Å": "Co 0.000 0.000 0.000; O -0.076 0.620 -1.937; C 0.835 -0.219 -2.185; O 1.297 -0.939 -1.254; H 1.225 -0.323 -3.205; O 0.126 0.918 1.811; C -0.857 0.212 2.177; O -1.377 -0.608 1.370; H -1.257 0.312 3.194", "notes_on_the_results": {"doubts": ["Hartree–Fock settled in another electronic state than DFT's, so the sum on its levels is rougher than usual."]}, "run_times": ["ωB97X-D3(BJ) relaxations of a neutral species, with its vibrations, and its single points in four functionals and with spin–orbit coupling, and its ions at that structure, its Hartree–Fock orbitals and its dipole in small fields, in PySCF (9 atoms): 1,483 s on 8 vCPUs (AMD EPYC).", "ωB97X-D3(BJ) single points of a neutral and its cation, with the neutral's Hartree–Fock orbitals and G0W0 levels, in PySCF (9 atoms): 308 s on 4 vCPUs (AMD EPYC)."]}